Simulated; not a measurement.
{"formula": "CuZn2Ga", "space_group": "Pmmn", "property": "plasma frequency and Fermi velocity", "method": {"name": "r²SCAN", "program": "The DFT code and BoltzTraP2 26.3.1", "known_error": "In our tests on 28 metals, its plasma frequencies missed the measured ones by 13% in the median and were mostly too high, most of all in the magnets Fe and FeSn, at 1.7 and 2.6 times the measured."}, "notes": ["BoltzTraP2 interpolated the bands from 10088 irreducible k-points. The sums over the Fermi surface are at 300 K, without spin–orbit coupling. The plasma frequency is Drude's, unscreened. All electrons are taken to have one mean free path λ, which isn't calculated. Correlations that make electrons heavier are left out."], "values": {"plasma_frequency_eV": 7.5, "rms_fermi_velocity_1e5_m_per_s": 11.8, "resistivity_times_mean_free_path_1e-16_ohm_m2": 10.9, "lowest_plasma_frequency_eV": 6.66, "highest_plasma_frequency_eV": 8.01, "resistivity_times_mean_free_path_along_best_axis_1e-16_ohm_m2": 9.56, "resistivity_times_mean_free_path_along_worst_axis_1e-16_ohm_m2": 13.6}, "structure": {"origin_choice": 2, "cell": {"a": 4.171, "b": 5.252, "c": 5.099}, "sites": [["Cu", "2a", 0.25, 0.25, 0.2091], ["Zn", "4e", 0.25, 0.0041, 0.665], ["Ga", "2b", 0.25, 0.75, 0.1282]], "relaxed_in": "r²SCAN", "starting_structure": "a calculated one from the Alexandria database"}, "ground_state": {"method": "r²SCAN", "program": "dft", "energy_above_hull_meV_per_atom": 80, "magnetic_order": "none"}, "notes_on_the_results": {"notes": ["The plasma frequency is 8.01 eV along c, 7.76 along a and 6.66 along b, with a root mean square of 7.50. On their own k-mesh, these sums have 0.22 states per eV and atom at the Fermi level.", "The resistivity times λ is 9.56 × 10⁻¹⁶ Ω m² along c, 10.4 along a and 13.6 along b, with a harmonic mean of 10.9.", "The remaining notes are on the crystal's structure and ground state.", "The crystal's relaxation began in space group P2_1/m with 8 atoms in the primitive cell, and ended within 0.03 Å of the higher symmetry of space group Pmmn."]}, "run_times": {"this_property": ["r²SCAN single point with band energies, 15 runs (8 atoms, 384 k-points): from 11 s (bands at 192 k-points) to 23 s (bands at 1,791 k-points) on 16 vCPUs (AMD EPYC), summing to 4.4 min.", "BoltzTraP2, band interpolation and Boltzmann transport, 3 runs (8 atoms): from 12 s (7 bands, 192 irreducible k-points) to 24 s (8 bands, 1,300 irreducible k-points) on 4 vCPUs (AMD EPYC), summing to 50 s.", "BoltzTraP2, band interpolation and Boltzmann transport, 2 runs (8 atoms, 8 bands): 38 s (3,582 irreducible k-points) and 5.8 min (10,088 irreducible k-points) on 32 vCPUs.", "Together these used 4.6 vCPU-hours."]}}